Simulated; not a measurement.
{"formula": "Sc4PdAl3", "space_group": "P4/mmm", "property": "orbital make-up of the electronic states", "method": {"name": "r²SCAN, with Löwdin's projections of the states", "program": "our DFT code", "known_error": "In our tests on 61 crystals, our DFT code and VASP agreed within 0.05 eV on a centre and 1 point on a share nine times in ten, but another choice of orbitals often changes a share by 10 to 60% of itself, and typically moves a centre by 0.1 eV, or by 0.3 for an early metal's d and 0.7 for a metal's p."}, "notes": ["Our DFT code projects the states on free atoms' orbitals, made orthogonal by Löwdin's method, and our own script averages over energy, so counts and shares are approximate.", "A shell's centre is the mean energy of the middle 80% of its filled states, over all its element's atoms, and its marks are the means around their 10% and 90% points. Its count includes its share of the bonds, so a formally empty shell has one too.", "Energies are from the Fermi level, and states are counted down to −12 eV, or −17 for Sc 3d and Al 3p. A shell may have gaps between its marks, so its centre is a mean and needn't be a level. Weight in a distant band can pull a mark far out, and the centre too.", "Densities of states are of both spins, and are converged to about 5%, except beside narrow peaks and in dips. Those at the Fermi level are averaged over about 0.1 eV, so beside a steep edge they take in its tail.", "The rest of the states lies in shells that aren't named, such as most elements' outer s, or in no orbital, as between the atoms. Most metals' empty p shells aren't projected on, so their neighbours' counts and shares take in part of that weight.", "The d shell of Sc is wide enough to take in part of the neighbours' states, so its weight in the filled states and at the Fermi level can be too high."], "values": {"filled_shells": {"Sc 3d": {"electrons_per_atom": 1.9, "centre_eV": -2.02, "lower_mark_eV": -4.8, "upper_mark_eV": -0.4}, "Pd 4d": {"electrons_per_atom": 9.2, "centre_eV": -3.73, "lower_mark_eV": -4.5, "upper_mark_eV": -2.6}, "Al 3p": {"electrons_per_atom": 2.4, "centre_eV": -2.7, "lower_mark_eV": -5.7, "upper_mark_eV": -0.9}}, "states_at_the_fermi_level_per_eV_per_atom": 0.37, "mean_states_per_eV_per_atom_in_ranges_from_the_fermi_level": {"−1.5 to 0 eV": 0.47, "−0.3 to 0 eV": 0.38, "0 to 0.3 eV": 0.45, "0 to 1.5 eV": 1.1}, "shares_at_the_fermi_level_percent": {"Sc 3d": 64, "Al 3p": 15, "Pd 4d": 6, "the rest": 15}, "states_at_the_fermi_level_per_eV_per_atom_of_its_element": {"Sc 3d": 0.48, "Pd 4d": 0.17, "Al 3p": 0.15}}, "structure": {"cell": {"a": 3.373, "c": 13.275}, "sites": [["Sc", "2g", 0, 0, 0.1184], ["Sc", "2g", 0, 0, 0.3732], ["Pd", "1c", 0.5, 0.5, 0], ["Al", "1d", 0.5, 0.5, 0.5], ["Al", "2h", 0.5, 0.5, 0.2464]], "relaxed_in": "r²SCAN", "starting_structure": "a calculated one from the Alexandria database"}, "ground_state": {"method": "r²SCAN", "program": "our DFT code", "energy_above_hull_meV_per_atom": 22, "magnetic_order": "none"}, "notes_on_the_results": {"notes": ["Within 1.5 eV of the Fermi level the density of states, per eV and atom and averaged over about 0.1 eV, is highest (1.59) at +1.20 eV. Within 1.5 eV of the Fermi level it is lowest (0.37) at −0.05 eV."]}, "run_times": {"this_property": ["Our DFT code, r²SCAN single point with density of states (8 atoms, 363 k-points, 1,805-point k-mesh for the density of states): 10 s on 16 vCPUs (AMD EPYC)."]}}